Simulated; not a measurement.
{"formula": "CsKNaSb", "space_group": "P-3m1", "property": "electric field gradients and quadrupole couplings", "method": {"name": "r²SCAN+rVV10", "program": "dft", "known_error": "In our tests on 74 crystals, 83 quadrupole couplings of various elements lay typically 10% from the measured ones, and within 25% four times in five, though small ones can be far off."}, "notes": ["The gradients are for atoms at rest. Vzz is the tensor's principal value of largest size. A coupling is the size of eQVzz/h, for the isotope's tabulated quadrupole moment Q (Stone, IAEA, INDC(NDS)-0833, 2021).", "Spin–orbit coupling is left out, which can move the gradients at and beside Sb. In our tests it moved some heavy elements' by next to nothing, and Bi's in Bi₂Se₃ by over half.", "The remaining notes are on the crystal's structure and ground state.", "Without spin–orbit coupling, a narrow gap in r²SCAN+rVV10 of a compound of Sb, Te, Hg or Tl can be too wide as well as too narrow.", "With spin–orbit coupling a gap in r²SCAN+rVV10 is usually too narrow, so it needn't be nearer the real one than the gap without."], "values": {"sites": {"Cs": {"Vzz_1e21_V_per_m2": -2.33, "asymmetry": 0.0, "isotope": "133Cs", "quadrupole_coupling_size_MHz": 0.193, "highest_NQR_line_MHz": 0.041}, "K": {"Vzz_1e21_V_per_m2": -0.63, "asymmetry": 0.0, "isotope": "39K", "quadrupole_coupling_size_MHz": 0.922, "highest_NQR_line_MHz": 0.461}, "Na": {"Vzz_1e21_V_per_m2": 1.76, "asymmetry": 0.0, "isotope": "23Na", "quadrupole_coupling_size_MHz": 4.42, "highest_NQR_line_MHz": 2.21}, "Sb": {"Vzz_1e21_V_per_m2": -0.9, "asymmetry": 0.0, "Vzz_axis": "along c (towards a neighbouring K)", "isotope": "121Sb", "quadrupole_coupling_size_MHz": 11.8, "highest_NQR_line_MHz": 3.54}}}, "structure": {"cell": {"a": 5.665, "c": 11.687}, "sites": [["Cs", "2d", "1/3", "2/3", 0.0915], ["K", "2d", "1/3", "2/3", 0.4187], ["Na", "2c", 0, 0, 0.279], ["Sb", "2d", "1/3", "2/3", 0.7304]], "relaxed_in": "r²SCAN+rVV10", "starting_structure": "a calculated one from the Open Quantum Materials Database"}, "ground_state": {"method": "r²SCAN+rVV10", "program": "dft", "energy_above_hull_meV_per_atom": 11, "magnetic_order": "none"}, "notes_on_the_results": {"notes": ["By Löwdin's projections, Sb's p orbital along the axis of Vzz holds 1.49 electrons, and the two across it 1.47 each on average. These counts move charge from anions to cations, so they compare only between sites with like neighbours, and to about 0.03 electron. In our tests an imbalance of under 0.2 electron followed the gradient poorly."]}, "run_times": {"this_property": ["r²SCAN+rVV10 single point with electric field gradients (8 atoms, 196 k-points): 42 s on 4 vCPUs (Intel Xeon).", "r²SCAN+rVV10 single point (8 atoms, 196 k-points): 40 s on 4 vCPUs (Intel Xeon).", "Together these used 5.5 vCPU-minutes."]}}